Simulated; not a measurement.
{"formula": "CoBr3", "space_group": "C2/m", "property": "relaxed structure and formation energy", "method": {"name": "r²SCAN+U+rVV10 (U = 2.3 eV on Co)", "program": "dft", "known_error": "On oxides and halides with a U in our tests, it missed measured formation enthalpies by 0.03 eV per atom and volumes by 2% on average. Its competing phases and elements may have used any of our builds. Put on one zero, their energies agreed within 0.13 meV per atom in nine of ten, but about one magnetic run in fifty ended in another state."}, "notes": ["A learned potential took the relaxation's first steps, and DFT finished it. No distortion of lower symmetry was looked for, except any that an order of spins or orbitals brings, so the crystal may be unstable against one.", "The hull is built from a list of measured and predicted phases of these elements, in the same method. Most of those were relaxed by a learned potential and then loosely by DFT, which in a few left the potential's cell as it was.", "The energies of the metals with a U, and of O₂, F₂ and Cl₂, each have a shift that is fitted to measured formation enthalpies.", "The states at the Fermi level are averaged over about 0.1 eV.", "A label such as Br1 counts that element's sites, in the structure's order.", "The formation energy is relative to Co's fitted energy and solid Br₂.", "r²SCAN+U+rVV10 can choose the wrong magnetic order, or give one to a crystal that really has none."], "caution": "Some of these results are doubtful; see the notes after them.", "values": {"formation_energy_eV_per_atom": -0.359, "energy_above_hull_meV_per_atom": 151, "band_gap_eV": 0.0, "states_at_fermi_level_per_eV_per_atom": 0.84, "unenhanced_sommerfeld_coefficient_mJ_per_K2_per_mol_of_atoms": 1.98, "density_g_per_cm3": 4.86, "volume_Å3_per_atom": 25.51, "magnetic_order": "ferromagnetic", "kind_of_order_is_decided_in_this_method": false, "net_moment_μB_per_formula_unit": 2.0, "dimensions_of_bonding": 2, "is_polar": false, "nearest_neighbours_Å": {"Co–Br": 2.51}, "neighbours": {"Co": "6 Br (4 at 2.51 and 2 at 2.52 Å) [CoBr₆ octahedron, angles 87 to 95°]", "Br1": "2 Co at 2.51 Å (93° apart)", "Br2": "2 Co at 2.51 and 2.52 Å (93° apart)"}, "shortest_distances_of_other_pairs_Å": {"Co–Co": 3.63}, "lowest_mixture_of_other_formulas": [{"formula": "CoBr2", "space_group": "P-3m1", "share_of_atoms": 0.75, "formation_energy_eV_per_atom": -0.679, "structure_is_from": "the Materials Project"}, {"formula": "Br2", "share_of_atoms": 0.25}], "energy_above_that_mixture_meV_per_atom": 151}, "structure": {"cell": {"a": 6.241, "b": 11.03, "c": 6.319, "beta": 110.23}, "sites": [["Co", "4g", 0, 0.1656, 0], ["Br", "4i", 0.2263, 0, 0.2527], ["Br", "8j", 0.2456, 0.1748, 0.7574]], "relaxed_in": "r²SCAN+U+rVV10 (U = 2.3 eV on Co)", "before_relaxation": {"source": "a calculated one from the Open Quantum Materials Database", "space_group": "P-1", "cell": {"a": 6.183, "b": 6.184, "c": 7.099, "alpha": 79.89, "beta": 74.83, "gamma": 60.01}, "sites": [["Co", "2i", 0.1667, 0.1666, 0], ["Br", "2i", 0.0865, 0.8474, 0.1977], ["Br", "2i", 0.1919, 0.5136, 0.8023], ["Br", "2i", 0.4474, 0.1255, 0.1977]]}}, "notes_on_the_results": {"notes": ["Another state ties with parallel spins, which are shown by convention.", "The crystal's relaxation began in space group P-1 with 8 atoms in the primitive cell, and ended within 0.03 Å of the higher symmetry of space group C2/m.", "Through its 6 Br, Co shares edges with 3 Co.", "The strongest bonds, judged by their lengths, form layers, and the shortest contact between those is Br–Br at 3.62 Å.", "Another structure of this formula, one built by analogy with a form of RhBr₃, in space group C2/m too, with much the same sites but 4% smaller in volume, lies 16 meV per atom above the crystal.", "The magnetic order is undecided, since the lowest states are too close to rank with confidence.", "Occupations of the d shells' natural orbitals, out of 1 for each spin, with U = 2.3 eV on Co: Co, majority 1.00 × 3, 0.95, 0.94 and minority 0.99 × 2, 0.21 × 2, 0.05.", "The electrons with a U may settle in several states, and this is the lowest that a search found in this cell.", "The crystal comes out as a metal with its U, which suits insulators: a U favours moments, and an order of charges or orbitals that would open a gap can be missed."]}, "run_times": {"relaxation_and_ground_state": ["The learned potential PET-OMat, first guess at the structure, which DFT may not use (8 atoms): 7 s on 4 vCPUs (AMD EPYC).", "r²SCAN+U+rVV10 single point, 7 runs (8 atoms): from 8 s (4×4×4 k-mesh, light settings) to 20 s (48 k-points, spin-polarised) on 4 vCPUs, summing to 99 s.", "r²SCAN+U+rVV10 single point, 46 runs: from 8 s (16 atoms, 90 k-points, spin-polarised, light settings) to 48 s (32 atoms, 48 k-points, spin-polarised, light settings) on 16 vCPUs, summing to 14 min.", "r²SCAN+U+rVV10 search for the lowest filling of the orbitals, 4 runs (spin-polarised, light settings): from 18 s (8 atoms, 18 k-points) to 7.0 min (16 atoms, 8 k-points) on 4 vCPUs (Intel Xeon), summing to 15 min.", "r²SCAN+U+rVV10 relaxation, 20 runs: from 6 s (8 atoms, 4×4×4 k-mesh, 3 steps) to 3.3 min (16 atoms, 96 k-points, spin-polarised, 17 steps) on 16 vCPUs, summing to 28 min.", "r²SCAN+U+rVV10 single point with band energies, 3 runs (8 atoms, 504 k-points, spin-polarised): from 32 s (bands at 68 k-points) to 50 s (bands at 649 k-points) on 16 vCPUs (Intel Xeon), summing to 2.0 min.", "Together these used 13 vCPU-hours."]}}